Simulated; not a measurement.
{"material": "amorphous Ge₀.₉Zn₀.₁O₁.₉ on GaN", "family": "amorphous insulators on GaN and silicon carbide", "design": {"channel": "GaN", "host": "Ge", "guest": "Zn", "share": 0.1, "nitrogen": 0}, "what": "band alignment of amorphous Ge₀.₉Zn₀.₁O₁.₉ on GaN(0001)", "method": "The line-up is the mean of 10 stacks in r²SCAN, and the insulator's edges are the median of 6 vibrating cells in dielectric-dependent PBE0. All were quenched with the learned potential PET-MAD. The channel's edges are HSE06's, with spin–orbit coupling. The code is our DFT code, but for the channel's lattice and spin–orbit shift and the permittivity, which are VASP's. The interfaces are abrupt, with no interlayer. A stack has a gap if r²SCAN gives it over 0.3 eV at its one k-point. The others are averaged in, and the barriers are unsound if they are the majority. The optical permittivity is from r²SCAN in VASP.", "check_against_measurements": {"summary": "Barriers for holes were compared with 18 photoemission values from three groups, mostly of simple oxides on GaN. A change of insulator within one group's values was 0.63 eV off, against 1.03 eV for predicting no change, but among the metal oxides alone it was hardly better than predicting no change. Barriers for electrons failed the same check (1.6 eV off, no better than no change), and oxynitrides, the interface's own dipole and the other properties are unchecked.", "properties": {"barrier for holes": {"bar": "missed, with an error in a change of 0.63 eV, where 0.5 was allowed and predicting no change gives 1.03", "least_change_taken_as_resolved": "0.65 eV"}}, "failed": {"barrier for electrons": "an error in a change of 1.63 eV, against a bar of 0.50 and 1.60 for predicting no change"}}, "known_limit": "Against 12 measured cases on GaN and SiC, ten of this method's conduction edges were within about 0.8 eV, as often high as low. MgO's was about 3 eV too low, and that of an oxide of Al and Ti 1.5 eV too high. So a change in the barrier for electrons between insulators was no better than predicting none.", "caveats": ["By our own rule, a cell is partly crystallised if its cations' strongest Bragg peak is over half a perfect crystal's. Glassy ones have 0.15 to 0.4 of it, and some lie between.", "The hybrid's gaps of these glasses can miss those of real films by about 2 eV either way. Silica's is 9.9 eV against a measured 8.9 (Afanas'ev and Stesmans, 2000), and MgO's barriers on GaN are 2.3 eV for holes and 0.1 for electrons, against a measured 1.2 and 2.8 (Supardan and colleagues, 2019)."], "percent_of_stacks_with_a_gap": 90.0, "channel_gap_ev": 3.154, "values": {"electron_barrier_ev": 0.995, "hole_barrier_ev": 2.011, "insulator_gap_ev": 6.16, "density_g_cm3": 3.709, "optical_permittivity": 2.648}, "standard_errors_of_sampling": {"electron_barrier_ev": 0.129, "hole_barrier_ev": 0.162, "insulator_gap_ev": 0.154, "density_g_cm3": 0.053, "optical_permittivity": 0.032}, "partly_crystallised_but_counted_with_the_rest": {"stacks": "0 of 10", "cells_of_the_glass": "0 of 6"}, "definitions": "The barrier for holes is the channel's valence edge less the insulator's, and that for electrons is the insulator's conduction edge less the channel's. By our own rule, the glass's valence edge passes over one filled level for every 20 anions, which in oxides usually puts it 0.2 to 0.7 eV under the highest, and with nitrogen can put it further. Its conduction edge passes over up to as many empty levels that are spread over fewer than ten atoms.", "run_times": ["r²SCAN and HSE06 on the channel's crystal in our DFT code (4 atoms): 11 s on 16 vCPUs (Intel Xeon).", "melt, quench and vibrations of the glass with PET-MAD, 6 runs (116 atoms): 1,964 to 2,611 s each on 4 vCPUs (AMD EPYC).", "r²SCAN relaxation of the glass in our DFT code, 6 runs (116 atoms): 251 to 923 s each on 16 vCPUs (Intel Xeon).", "levels of the glass in our DFT code, once with HSE06 and twice with dielectric-dependent PBE0, 6 runs (116 atoms): 713 to 1,367 s each on 16 vCPUs (Intel Xeon).", "melt and quench of the insulator on the channel with PET-MAD, 10 runs (296 atoms): 605 to 1,710 s each on 16 vCPUs (AMD EPYC, Intel Xeon).", "r²SCAN relaxation of the stack in our DFT code, 10 runs (386 atoms): 270 to 1,514 s each on 16 vCPUs (Intel Xeon)."]}